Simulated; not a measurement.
{"what": "Modifying a surface, as before an etch: added O, on bare Pd(100)", "coverage": "4 O atoms in the cell, which is 3.3 per nm², or 1/4 for each (1×1) cell of the unreconstructed face", "series": "The coverage changes, through 1, 4, 8, 12, 16, 24 and 32 in the cell.", "method": "Plane-wave PAW DFT in our DFT code, with a smooth cutoff centred on 570 eV, a Γ-centred 3×3 mesh, a dipole correction, and Gaussian smearing of 0.2 eV, extrapolated to zero. Slabs and gases were relaxed in r²SCAN+rVV10. RPBE and rev-vdW-DF2 are single points on the r²SCAN+rVV10 structures and lattice, and of those only rev-vdW-DF2 has dispersion. The cell keeps the untreated lattice, so a modified layer can be strained. Energies have no zero-point, thermal or spin–orbit terms, and none is a barrier. Each slab's energy had a search for lower electronic states, spin-polarised ones included. Each gas is the lowest of a few shapes, in each functional's own lowest spin, which needn't be the measured ground state.", "starting_surface": "Pd₈₀, over 121.1 Å². The slab was cut from the bulk crystal, with 5 atomic layers. The lowest 2 are held at the bulk's places.", "search": "Basin hopping with short anneals, on the learned potentials PET-MAD-XS and PET-MAD-S (1.6), which have no spin, tried 7,988 structures, with the added atoms on the surface, in its bonds and beneath it. The surface's own atoms could move, but none was added or lost. A structure didn't count if a molecule had come off, if two like added atoms had bonded, if one lay among the held atoms, or if it stood over 6 Å above the starting top. DFT calculated 16 of them and relaxed 2, with PET-MAD-S choosing the optimiser's steps. The lowest in this cell needn't be the real surface's form, nor one that it can reach.", "known_errors": "This kind's check against measurements passed for structures, and missed for energies and levels. In r²SCAN+rVV10, 25 bond lengths of adatoms on metals, Si and Ge were off by a mean 1.3% (0.03 Å), and the commonest site was right in all 30 layers, though for I on Ni(100) the lowest structure was a rebuilt one, and not the measured overlayer. It overbound H, O, Cl and I on metals by a mean 12% of the bond to the free atom (0.41 eV in 14 cases, against a mark of 8%), and by 28% in the four with a halogen. On those 14, rev-vdW-DF2 erred by 12% and RPBE by 5%. They take the lowest calculated coverage, which can be below the measured one. In r²SCAN+rVV10, eight changes of a work function, ionisation energy or electron affinity were off by a mean 38% (0.51 eV, against a mark of 25%), and 11 of 12 measured signs were right. The largest error was 87% (2.6 eV), for O on diamond, where the search found a rebuilt layer that the real surface needn't have. Against nine measured enthalpies of reactions among main-group gases, the bare electronic energies were off by a mean 2% (0.16 eV) in r²SCAN+rVV10, 8% in RPBE, 5% in rev-vdW-DF2 and 2% in HSE06. Against four of tungsten's fluorides, which also lack spin–orbit coupling, r²SCAN+rVV10 overbound by a mean 7% (0.9 eV). Removal energies haven't been checked against measurements, and aren't etch rates. They can jump by several eV between coverages, with how well the hole heals. Of about 1,600 whose remaining atoms another calculation also reached, a fifth were over 10% lower with the rest in its lowest known form. RPBE's removal energies can be far below the others'. In one test each on Si, TiN and HfO₂, relaxing the slabs in RPBE at its own volume raised them by 1, 5 and 19% (up to 0.65 eV), which closed under a fifth of that difference. A second search, twice as hard and from another seed, ended over 0.05 eV a cell above or below the first in 3 of 78 plain overlayers, and in 33 of 76 rebuilt layers. Those 33 differed by a median 3% of the mean reaction energy (0.04 eV), and four by over 10%. On the same structures and one k-point, VASP differed from our DFT code by a mean 0.7% in both 173 reaction energies (0.01 eV) and 100 removal energies (0.03 eV).", "doubts": ["Some of these results are doubtful; see the notes after them."], "lowest_structure_in_r²SCAN+rVV10": "The added atoms lie on the surface, and break none of its back bonds.", "reaction_energies_eV (negative is downhill)": [{"reaction": "1/2 O₂(g) → O(surface)", "mean_from_the_starting_surface": {"r²SCAN+rVV10": -1.5, "RPBE": -0.93, "rev-vdW-DF2": -1.44}, "methods_on_its_sign": "they agree", "mean_from_1_to_4_in_the_cell": {"r²SCAN+rVV10": -1.53, "RPBE": -0.96, "rev-vdW-DF2": -1.47}}, {"reaction": "O(g) → O(surface)", "mean_from_the_starting_surface": {"r²SCAN+rVV10": -4.33, "RPBE": -3.82, "rev-vdW-DF2": -4.52}, "methods_on_its_sign": "they agree"}, {"reaction": "H₂O(g) → O(surface) + H₂(g)", "mean_from_the_starting_surface": {"r²SCAN+rVV10": 0.99, "RPBE": 1.43, "rev-vdW-DF2": 0.98}, "methods_on_its_sign": "they agree"}], "taking_off_an_atom": {"about": "The energy to take one atom of the surface into the gas, alone or with ligands from within 5 Å. PET-MAD-S ranked up to 12 unlike atoms that have enough within that reach, mostly with only their own and the nearest others, and DFT relaxed what the easiest of those left behind. That had no further search, so each value is an upper bound on its reaction's energy in this cell. A lone atom was taken from a modified site. Bonds and moves are net changes, since a like atom can drop into the hole. Only these products were tried.", "from_this_surface": [{"leaves_as": "Pd(g)", "its_unpaired_electrons_in_r²SCAN+rVV10": 0, "energy_eV": {"r²SCAN+rVV10": 5.01, "RPBE": 3.37, "rev-vdW-DF2": 4.51}, "methods_on_the_sign": "they agree", "bonds_cut": {"Pd–Pd": 8, "Pd–O": 1}, "atoms_tried": 1, "largest_move_of_the_rest_Å": 0.3, "doubts": ["Some of these results are doubtful; see the notes after them."], "notes_on_the_results": {"doubts": ["It's magnetic in r²SCAN+rVV10 (23.4 μB over all atoms) but hardly or not at all in RPBE, so that may be r²SCAN's known excess of magnetism.", "In r²SCAN+rVV10 the program warned of: unconfirmed state.", "In RPBE the program warned of: unconfirmed state.", "In rev-vdW-DF2 the program warned of: unconfirmed state."]}}, {"leaves_as": "PdO(g)", "its_unpaired_electrons_in_r²SCAN+rVV10": 2, "energy_eV": {"r²SCAN+rVV10": 6.33, "RPBE": 4.5, "rev-vdW-DF2": 5.9}, "methods_on_the_sign": "they agree", "bonds_cut": {"Pd–O": 3, "Pd–Pd": 8}, "its_ligands": "It had 1 of its 1 ligand already.", "atoms_tried": 1, "largest_move_of_the_rest_Å": 0.13, "doubts": ["Some of these results are doubtful; see the notes after them."], "notes_on_the_results": {"doubts": ["It's magnetic in r²SCAN+rVV10 (25.4 μB over all atoms) but hardly or not at all in RPBE, so that may be r²SCAN's known excess of magnetism.", "In r²SCAN+rVV10 the program warned of: unconfirmed state.", "In RPBE the program warned of: unconfirmed state.", "In rev-vdW-DF2 the program warned of: unconfirmed state."]}}], "from_the_starting_surface": [{"leaves_as": "Pd(g)", "its_unpaired_electrons_in_r²SCAN+rVV10": 0, "energy_eV": {"r²SCAN+rVV10": 5.07, "RPBE": 3.61, "rev-vdW-DF2": 4.66}, "methods_on_the_sign": "they agree", "bonds_cut": {"Pd–Pd": 8}, "atoms_tried": 1, "largest_move_of_the_rest_Å": 0.07, "doubts": ["Some of these results are doubtful; see the notes after them."], "notes_on_the_results": {"doubts": ["It's magnetic in r²SCAN+rVV10 (28.3 μB over all atoms) but hardly or not at all in RPBE, so that may be r²SCAN's known excess of magnetism.", "In r²SCAN+rVV10 the program warned of: unconfirmed state.", "In RPBE the program warned of: unconfirmed state.", "In rev-vdW-DF2 the program warned of: unconfirmed state."]}}]}, "the_modified_layer": {"about": "All in r²SCAN+rVV10, as means over each group. For the surface's own atoms, two numbers are the values before and after the modification. Bonds are judged by distance. A back bond joins two of the starting surface's atoms, other than H and terminal groups, and counts as broken once it's 25% longer or another atom has gone into it. ICOHP (more negative for a stronger covalent bond, and not a bond energy) and the bond order ICOBI come from our DFT code's own, still provisional projection, and compare only between bonds of the same elements. Bader's charges are left out where their basins are in doubt. Löwdin's depend on the projection, and show only trends.", "added_atoms": [{"atoms": "4 O, bonded to 4 Pd", "height_over_those_Å": 0.85, "Bader_charge_e": -0.81, "Löwdin_charge_e": -0.71, "O–Pd": {"length_Å": 2.116, "ICOHP_eV": -2.1, "ICOBI": 0.31}}], "lowest_and_highest_added_atom_over_the_starting_top_Å": [0.9, 0.9], "mean_distance_to_the_nearest_like_added_atom_Å": {"O": 5.5}, "the_surface's_atoms": [{"atoms": "16 Pd, bonded to 1 O of the added atoms", "rise_Å": 0.05, "Bader_charge_e": [-0.03, 0.18], "change_of_Löwdin_charge_e": 0.2, "size_of_the_Hirshfeld_moment_μB": [0.28, 0.13], "back_bonds_an_atom": {"before": 8.0, "kept": 8.0}, "kept_back_bonds": {"to": "Pd", "length_Å": [2.745, 2.762], "ICOHP_eV": [-0.94, -0.82], "ICOBI": [0.176, 0.157]}}], "broken_back_bonds_in_the_cell": 0, "the_cell's_net_and_summed_absolute_moments_μB": {"before": [28.15, 28.3], "after": [24.02, 24.0]}}, "levels_eV": {"work_function_before_and_after": {"r²SCAN+rVV10": [5.14, 5.59], "RPBE": [4.9, 5.27], "rev-vdW-DF2": [5.39, 5.74]}, "its_change": {"r²SCAN+rVV10": 0.45, "RPBE": 0.37, "rev-vdW-DF2": 0.35}}, "other_structures": {"others_that_r²SCAN+rVV10_relaxed_to_within_0.01_to_0.2_eV_a_cell": 0, "some_with_other_sites_or_bonds (which needn't be the next lowest)": [{"r²SCAN+rVV10_energy_above_this_one_eV_a_cell": 0.34, "added_atoms": "4 O bonded to 3 Pd. Broken bonds of the surface's own: 8."}]}, "structure": {"about": "Relaxed in r²SCAN+rVV10, in Cartesian Å, and without its 32 deepest atoms.", "cell": [[11.004, 0.0, 0.0], [0.0, 11.004, 0.0], [0.0, 0.0, 27.0]], "added": ["O 8.25 0.00 10.66", "O 8.25 5.50 10.66", "O 2.75 0.00 10.66", "O 2.75 5.50 10.66"], "others": ["Pd 6.88 4.13 9.81", "Pd 1.38 4.13 9.81", "Pd 1.38 9.63 9.81", "Pd 4.12 1.37 9.81", "Pd 9.62 6.87 9.81", "Pd 6.88 9.63 9.81", "Pd 4.12 6.87 9.81", "Pd 9.62 1.37 9.81", "Pd 6.88 1.37 9.81", "Pd 1.38 6.87 9.81", "Pd 6.88 6.87 9.80", "Pd 1.38 1.37 9.80", "Pd 4.12 9.63 9.80", "Pd 9.62 9.63 9.80", "Pd 4.12 4.13 9.80", "Pd 9.62 4.13 9.80", "Pd 5.50 8.25 7.93", "Pd 11.00 2.75 7.93", "Pd 5.50 2.75 7.93", "Pd 0.00 8.25 7.93", "Pd 0.00 5.50 7.82", "Pd 2.75 2.75 7.82", "Pd 2.75 8.25 7.82", "Pd 5.50 5.50 7.82", "Pd 5.50 0.00 7.82", "Pd 8.25 2.75 7.82", "Pd 8.25 8.25 7.82", "Pd 0.00 11.00 7.82", "Pd 8.25 0.00 7.75", "Pd 8.25 5.50 7.75", "Pd 2.75 0.00 7.75", "Pd 2.75 5.50 7.75", "Pd 4.14 6.89 5.88", "Pd 4.14 9.62 5.88", "Pd 6.87 9.62 5.88", "Pd 6.87 1.38 5.88", "Pd 6.87 6.89 5.88", "Pd 9.64 4.12 5.88", "Pd 9.64 1.38 5.88", "Pd 1.37 1.38 5.88", "Pd 1.37 4.12 5.88", "Pd 1.37 6.89 5.88", "Pd 4.14 4.12 5.88", "Pd 4.14 1.38 5.88", "Pd 6.87 4.12 5.88", "Pd 9.64 6.89 5.88", "Pd 9.64 9.62 5.88", "Pd 1.37 9.62 5.88"]}, "notes_on_the_results": {"doubts": ["It's magnetic in r²SCAN+rVV10 (24.0 μB over all atoms) but hardly or not at all in RPBE, so that may be r²SCAN's known excess of magnetism.", "In r²SCAN+rVV10 the program warned of: unconfirmed state.", "In RPBE the program warned of: unconfirmed state.", "In rev-vdW-DF2 the program warned of: unconfirmed state.", "Of the starting surface: It's magnetic in r²SCAN+rVV10 (28.3 μB over all atoms) but hardly or not at all in RPBE, so that may be r²SCAN's known excess of magnetism.", "Of the starting surface: In r²SCAN+rVV10 the program warned of: unconfirmed state.", "Of the starting surface: In RPBE the program warned of: unconfirmed state.", "Of the starting surface: In rev-vdW-DF2 the program warned of: unconfirmed state."]}, "run_times": ["r²SCAN+rVV10 relaxation of the starting surface in our DFT code, with other functionals' single points (80 atoms): 10,379 s on 16 vCPUs (Intel Xeon).", "r²SCAN+rVV10 relaxations of a gas in our DFT code, with other functionals' single points, 6 runs (1 to 3 atoms): 29 to 807 s each on 8 vCPUs (AMD EPYC).", "relaxations with the treatment undone, on the learned potential PET-MAD-S (1.6): 25 s on 32 vCPUs (Intel Xeon 6975P-C).", "r²SCAN+rVV10 relaxations of the surfaces that products leave behind, in our DFT code, with other functionals' single points, 2 runs (79 to 82 atoms): 2,116 to 5,673 s each on 32 vCPUs (AMD EPYC, AMD EPYC 9755).", "basin hopping on the learned potentials PET-MAD-XS and PET-MAD-S (1.6), 2 runs (84 atoms): 804 to 945 s each on 16 vCPUs (AMD EPYC).", "r²SCAN+rVV10 relaxations of a coverage's candidates in our DFT code, with other functionals' single points (84 atoms): 6,597 s on 32 vCPUs (Intel Xeon 6975P-C)."]}